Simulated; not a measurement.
{"formula": "Rh3In2Sn2", "space_group": "R-3m", "property": "orbital make-up of the electronic states", "method": {"name": "r²SCAN, with Löwdin's projections of the states", "program": "our DFT code", "known_error": "In our tests on 61 crystals, our DFT code and VASP agreed within 0.05 eV on a centre and 1 point on a share nine times in ten, but another choice of orbitals often changes a share by 10 to 60% of itself, and typically moves a centre by 0.1 eV, or by 0.3 for an early metal's d and 0.7 for a metal's p."}, "notes": ["Our DFT code projects the states on free atoms' orbitals, made orthogonal by Löwdin's method, and our own script averages over energy, so counts and shares are approximate.", "A shell's centre is the mean energy of the middle 80% of its filled states, over all its element's atoms, and its marks are the means around their 10% and 90% points. Its count includes its share of the bonds, so a formally empty shell has one too.", "Energies are from the Fermi level, and states are counted down to −12 eV, or −17 for In 5s, In 5p, Sn 5s and Sn 5p. A shell may have gaps between its marks, so its centre is a mean and needn't be a level. Weight in a distant band can pull a mark far out, and the centre too.", "Densities of states are of both spins, and are converged to about 5%, except beside narrow peaks and in dips. Those at the Fermi level are averaged over about 0.1 eV, so beside a steep edge they take in its tail.", "The rest of the states lies in shells that aren't named, such as most elements' outer s, or in no orbital, as between the atoms. Most metals' empty p shells aren't projected on, so their neighbours' counts and shares take in part of that weight.", "These states are calculated without spin–orbit coupling, which would split In 5p and Sn 5p."], "values": {"filled_shells": {"Rh 4d": {"electrons_per_atom": 8.5, "centre_eV": -2.78, "lower_mark_eV": -4.9, "upper_mark_eV": -1.3}, "In 5s": {"electrons_per_atom": 1.0, "centre_eV": -6.48, "lower_mark_eV": -9.2, "upper_mark_eV": -2.6}, "In 5p": {"electrons_per_atom": 2.0, "centre_eV": -3.92, "lower_mark_eV": -8.5, "upper_mark_eV": -1.0}, "Sn 5s": {"electrons_per_atom": 1.3, "centre_eV": -8.58, "lower_mark_eV": -10.5, "upper_mark_eV": -3.9}, "Sn 5p": {"electrons_per_atom": 2.5, "centre_eV": -4.36, "lower_mark_eV": -7.7, "upper_mark_eV": -1.4}}, "states_at_the_fermi_level_per_eV_per_atom": 0.25, "mean_states_per_eV_per_atom_in_ranges_from_the_fermi_level": {"−1.5 to 0 eV": 0.48, "−0.3 to 0 eV": 0.27, "0 to 0.3 eV": 0.28, "0 to 1.5 eV": 0.4}, "shares_at_the_fermi_level_percent": {"Rh 4d": 43, "Sn 5p": 14, "In 5p": 13, "Sn 5s": 12, "In 5s": 12, "the rest": 6}, "states_at_the_fermi_level_per_eV_per_atom_of_its_element": {"Rh 4d": 0.25, "In 5s": 0.1, "In 5p": 0.11, "Sn 5s": 0.11, "Sn 5p": 0.13}}, "structure": {"cell": {"a": 4.5, "c": 22.052}, "sites": [["Rh", "3a", 0, 0, 0], ["Rh", "6c", 0, 0, 0.2572], ["In", "6c", 0, 0, 0.1312], ["Sn", "6c", 0, 0, 0.3812]], "relaxed_in": "r²SCAN", "starting_structure": "a calculated one from the Alexandria database"}, "ground_state": {"method": "r²SCAN", "program": "our DFT code", "energy_above_hull_meV_per_atom": 13, "magnetic_order": "none"}, "notes_on_the_results": {"notes": ["Within 1.5 eV of the Fermi level the density of states, per eV and atom and averaged over about 0.1 eV, is highest (0.78) at −1.30 eV. Within 1.5 eV of the Fermi level it is lowest (0.23) at +0.10 eV."]}, "run_times": {"this_property": ["Our DFT code, r²SCAN single point with density of states (7 atoms, 9×9×9 k-mesh, 17×17×17 k-mesh for the density of states): 22 s on 16 vCPUs (AMD EPYC)."]}}